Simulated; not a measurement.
{"formula": "Ba2NiF6", "space_group": "Cmce", "property": "magnetic ordering temperature, exchange couplings and magnons", "method": {"name": "r²SCAN+U (U = 2.4 eV on Ni) fit to collinear orders' energies, with a classical Monte Carlo", "program": "The DFT code and UppASD 6.0.2", "known_error": "On oxides and fluorides with a U it was mostly too low, and came within a quarter of the measured ordering temperature for 7 of 9 in our first test but only 1 of 11 in a second, where it gave 0.1 to 2 times the measured one, and it was far too high for a ferromagnetic iodide."}, "notes": ["These values belong to the calculated collinear order, which may well not be the real one, and another order would have others.", "The couplings are from the energies of collinear orders, with the relaxed crystal held. 14 runs were made, in cells of up to 36 atoms. The k-meshes have 16 to 36 points.", "The Curie–Weiss temperature is much rougher than an ordering temperature, and can have the wrong sign where couplings compete.", "A coupling's neighbours are the number of such pairs that an atom of its first site has, on average.", "With the same couplings, quantum spins S would have mean-field and Curie–Weiss temperatures (S + 1)/S times as large as these classical ones.", "With a U the couplings and magnons may still be too strong. Classical spins order too low, which can hide that in the temperature.", "The remaining notes are on the crystal's structure and ground state.", "In our tests on five chlorides and bromides, the gap in r²SCAN with a U was up to 1.5 eV too narrow. We have tested no fluoride, whose gap may be several eV too narrow.", "r²SCAN+U can choose the wrong magnetic order, or give one to a crystal that really has none."], "caution": "Some of these results are doubtful; see the notes after them.", "values": {"curie_temperature_K": 1.7, "mean_field_temperature_K": 4.1, "curie_weiss_temperature_K": 4.1, "model_keeps_the_order": true, "magnon_bandwidth_meV": 2.2, "mean_spins_with_what_they_induce_μB": {"Ni": 2.0}, "chief_couplings": [{"pair": "Ni–Ni", "distance_Å": 4.27, "neighbours": 4, "J_meV": 0.27}, {"pair": "Ni–Ni", "distance_Å": 6.03, "neighbours": 4, "J_meV": -0.01}, {"pair": "Ni–Ni", "distance_Å": 8.53, "neighbours": 2, "J_meV": 0.0}]}, "structure": {"cell": {"a": 17.427, "b": 6.036, "c": 6.033}, "sites": [["Ba", "8d", 0.3405, 0, 0], ["Ni", "4a", 0, 0, 0], ["F", "8e", 0.25, 0.2463, 0.25], ["F", "16g", 0.0765, 0.1644, 0.8353]], "relaxed_in": "r²SCAN+U (U = 2.4 eV on Ni)", "starting_structure": "a calculated one from the Open Quantum Materials Database"}, "ground_state": {"method": "r²SCAN+U", "program": "dft", "energy_above_hull_meV_per_atom": 113, "magnetic_order": "ferromagnetic", "kind_of_order_is_decided_in_this_method": false}, "notes_on_the_results": {"notes": ["They are fitted to E = −Σ J e·e over pairs of unit vectors, so a positive J favours parallel spins. There are 5 couplings, out to 9.2 Å, which take in those of longer bonds. Of the couplings, 1 is too small to tell from none, and taken as none. The fit has no separate term for one bond within that reach, at 8.53 Å, so its coupling is either missing or taken in by others. The fit misses the energies by 0.00 meV per spin, where those energies span 1.1 meV per spin.", "All of one atom's couplings add up to: Ni +1.07 meV.", "In the model this order is stable against every small turn, so no spiral, canting or other order lies lower.", "In one direction its order has next to no stiffness, since its layers or chains are hardly coupled or since couplings cancel, and a lone layer or chain of such spins never quite orders. So the Monte Carlo's figure is only an estimate: the temperature at which the order spreads across the finite sample that was simulated, or across one of its layers. Whether and where the real crystal orders would depend on its anisotropy and on quantum fluctuations, which are left out.", "The magnons are from linear spin-wave theory without anisotropy, and some spins twist almost freely, at least in one direction, so no stiffness is given for the long waves.", "The remaining notes are on the crystal's structure and ground state.", "The crystal lies 113 meV per atom above another structure of this formula, one from our own calculations in space group P-3m1.", "Another structure of this formula, one from the Materials Project in space group I4/mmm, lies 107 meV per atom below the crystal.", "The magnetic order is undecided, since the lowest states are too close to rank with confidence."]}, "run_times": {"this_property": ["r²SCAN+U single point, 12 runs (36 atoms, spin-polarised): from 10 s (18 k-points) to 58 s (24 k-points) on 16 vCPUs, summing to 3.7 min.", "r²SCAN+U single point, 2 runs (18 atoms, 36 k-points, spin-polarised): 44 to 47 s each on 4 vCPUs (Intel Xeon).", "UppASD, classical Heisenberg Monte Carlo temperature scan with the model's ground state and spin waves (2 spins and 10 couplings per cell, supercells of some thousands of spins): 56 s on 16 vCPUs (AMD EPYC).", "Together these used 81 vCPU-minutes."]}}